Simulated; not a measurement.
{"formula": "C8H7IO3", "space_group": "P-1", "property": "Bader charges", "method": {"name": "r²SCAN+rVV10, with Bader's analysis of the density", "program": "our DFT code", "known_error": "In our tests on over 100 crystals, our DFT code's and VASP's mean charges of an element differed by 0.01 e in the median, and by about 0.3 e at most, in perchlorates, where our DFT code's match a calculation with all the electrons."}, "notes": ["Sites are numbered by element in the order of the structure's list, and are given only where an element's atoms differ by 0.05 e or more.", "A Bader charge is not an oxidation state: in a salt it's usually smaller, and in an alloy it also counts how the atoms share the space.", "Our own script averages the atoms' charges, and gives any maximum of the density on a bond between two like atoms of a non-metal or metalloid to those atoms.", "The values leave out spin–orbit coupling.", "The remaining notes are on the crystal's structure and ground state.", "In a crystal of molecules, the gap in r²SCAN+rVV10 was typically 35 to 45% narrower than by G₀W₀ in our tests."], "values": {"mean_charges_e": {"C": 0.23, "H": 0.24, "O": -1.22, "I": 0.1}, "charges_of_unlike_sites_e": {"C1": -0.03, "C2": 0.01, "C3": 0.54, "C4": -0.03, "C5": 1.7, "C6": -0.27, "C7": 0.53, "C8": 1.7, "C9": -0.03, "C10": -0.05, "C11": 0.0, "C12": -0.02, "C13": 0.01, "C14": 0.0, "C15": -0.04, "C16": -0.28, "H1": 0.08, "H2": 0.06, "H3": 0.66, "H4": 0.08, "H5": 0.08, "H6": 0.08, "H7": 0.07, "H8": 0.08, "H9": 0.63, "H10": 0.09, "H11": 0.09, "H12": 0.62, "H13": 0.1, "H14": 0.66, "O1": -1.23, "O2": -1.17, "O3": -1.25, "O4": -1.25, "O5": -1.23, "O6": -1.17}, "mean_basin_volumes_Å3": {"C": 9.9, "H": 5.1, "O": 15.2, "I": 49.9}}, "structure": {"cell": {"a": 4.832, "b": 10.264, "c": 17.695, "alpha": 76.36, "beta": 82.98, "gamma": 89.08}, "sites": [["C", "2i", -0.0047, 0.0713, 0.1954], ["C", "2i", 0.0593, 0.9674, 0.6635], ["C", "2i", 0.0805, 0.9577, 0.879], ["C", "2i", 0.1276, 0.9991, 0.7313], ["C", "2i", 0.1167, 0.4053, 0.9461], ["C", "2i", 0.1359, 0.1339, 0.3298], ["C", "2i", 0.1683, 0.5169, 0.8722], ["C", "2i", 0.1781, 0.0224, 0.0667], ["C", "2i", 0.1782, 0.5097, 0.7303], ["C", "2i", 0.1874, 0.1737, 0.1901], ["C", "2i", 0.2615, 0.2048, 0.2571], ["C", "2i", 0.2787, 0.4626, 0.8021], ["C", "2i", 0.2866, 0.4637, 0.6649], ["C", "2i", 0.4034, 0.6812, 0.2558], ["C", "2i", 0.4877, 0.3669, 0.8085], ["C", "2i", 0.4956, 0.3686, 0.6727], ["H", "2i", 0.0308, 0.4339, 0.138], ["H", "2i", 0.0139, 0.5833, 0.7247], ["H", "2i", 0.1034, 0.7524, 0.0087], ["H", "2i", 0.1573, 0.0212, 0.6067], ["H", "2i", 0.2004, 0.0519, 0.8645], ["H", "2i", 0.2088, 0.5018, 0.6091], ["H", "2i", 0.2793, 0.0784, 0.7267], ["H", "2i", 0.2407, 0.7555, 0.2501], ["H", "2i", 0.2653, 0.7801, 0.8946], ["H", "2i", 0.2786, 0.2299, 0.133], ["H", "2i", 0.4142, 0.2834, 0.2522], ["H", "2i", 0.4366, 0.5703, 0.9338], ["H", "2i", 0.4288, 0.6697, 0.1364], ["H", "2i", 0.4897, 0.9114, 0.0556], ["O", "2i", 0.0847, 0.6768, 0.0564], ["O", "2i", 0.2392, 0.854, 0.9212], ["O", "2i", 0.237, 0.0982, 0.002], ["O", "2i", 0.2535, 0.3963, 1.0006], ["O", "2i", 0.3228, 0.9179, 0.0952], ["O", "2i", 0.3571, 0.6117, 0.8858], ["I", "2i", 0.2477, 0.1866, 0.4299], ["I", "2i", 0.327, 0.7, 0.4253]], "relaxed_in": "r²SCAN+rVV10", "starting_structure": "a measured one from the Crystallography Open Database"}, "ground_state": {"method": "r²SCAN+rVV10", "program": "our DFT code", "energy_above_hull_meV_per_atom": 222, "magnetic_order": "none"}, "run_times": {"this_property": ["Our DFT code, r²SCAN+rVV10 single point with Bader charges (76 atoms, 48 k-points): 93 s on 16 vCPUs (Intel Xeon)."]}}